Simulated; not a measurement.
{"formula": "Cd3Se2S", "space_group": "Cc", "property": "point defect", "of": {"defect": "F on S's site"}, "method": {"name": "r²SCAN+rVV10 supercell at one k-point, searched from several starting structures in PBEsol, corrected for its size, and set against HSE06's band edges", "program": "VASP 6.6.1, with our DFT code for the band edges and the permittivity, and pydefect 0.10.1 for the correction", "known_error": "Twenty donors' levels were 0.15 eV from measured ones on average, but the seven deeper than 0.1 eV were 0.4 off and the worst 1.4; formation energies were 0.5 eV off for Schottky and Frenkel pairs, nearly all in halides, and a like calculation of neutral oxygen vacancies was 0.8 eV off."}, "notes": ["Charges from +1 to −1 were calculated, in a supercell of 48 atoms whose images lie 11.2 Å apart. There, at one mean-value k-point, away from Γ, VASP relaxed nine defect structures with PBEsol, and then, with r²SCAN+rVV10, the best at each charge that the defect held. A relaxation stops, often at its first step in the second functional, once it is predicted to gain under 4 meV more in the first or 8 meV in the second, and that gain is counted. One that runs out of steps may have up to 50 meV left. The size correction (after Kumagai and Oba) uses a static permittivity of 9.6.", "Only the nearest neighbours are listed, so longer bonds may be left out.", "The remaining notes are on the crystal's structure and ground state.", "The gap in r²SCAN+rVV10 is typically 20 to 30% too narrow, by our tests."], "structure": {"cell": {"a": 7.366, "b": 12.766, "c": 7.362, "beta": 109.42}, "sites": [["Cd", "4a", 0, 0.0779, 0], ["Cd", "4a", 0.0025, 0.2439, 0.5121], ["Cd", "4a", 0.0154, 0.4163, 0.0131], ["Se", "4a", 0.3802, 0.084, 0.1332], ["Se", "4a", 0.3814, 0.2524, 0.6327], ["S", "4a", 0.3809, 0.4185, 0.1338]], "relaxed_in": "r²SCAN+rVV10", "starting_structure": "a calculated one from the Alexandria database"}, "values": {"host_band_gap_eV": 1.69, "stable_charges": [1, 0], "transition_levels": [{"charges": "+1/0", "above_valence_band_eV": 1.67, "below_conduction_band_eV": 0.02, "kind": "shallow donor"}], "formation_energy_with_fermi_level_at_valence_band_top_eV": {"+1": -0.24, "0": 1.43, "-1": 3.2}, "formation_energy_with_fermi_level_in_mid_gap_eV": 0.6, "growth_for_these_energies": {"favours_the_defect": "most", "chemical_potentials_from_elements_at_0_K_eV": {"F": -3.79, "S": -1.57}, "in_equilibrium_with": ["elemental Cd", "solid CdSe from the Materials Project", "solid CdF₂ from the Materials Project"]}}, "ground_state": {"method": "r²SCAN+rVV10", "program": "our DFT code", "energy_above_hull_meV_per_atom": 3, "magnetic_order": "none"}, "notes_on_the_results": {"notes": ["Aligned by the mean electrostatic potential, HSE06's valence-band top lies 0.29 eV below r²SCAN+rVV10's, and its conduction-band bottom 0.25 eV above r²SCAN+rVV10's, whose gap is 1.15 eV with the supercell's settings. Unless it is said below, a deep level stays put while those edges move, so its depth changes by that edge's shift.", "The level (+1/0) is shallow: no deeper state of its electron was found by a search that began in PBEsol, and a hydrogen-like model with a calculated band mass of 0.13 free-electron masses binds it by roughly 0.019 eV. No negative state was found to be stable in the gap (though the crossing (+1/−1) lies only 0.03 eV inside the conduction band).", "At a charge of +1, it has 4 Cd at 2.47 to 2.62 Å, where S had 4 Cd at 2.54 Å.", "At a charge of −1 it or the atoms near it can rearrange, but the best such structure that was found misses being stable by 0.08 eV where it comes nearest: it has 3 Cd at 2.22 to 2.49 Å, where S had 4 Cd at 2.54 Å (of which 1 Cd is now 3.36 Å away), and lies 1.3 Å off the site, and one Cd atom has moved 0.8 Å towards the defect's site.", "These energies put the crystal 3 meV per atom above its competing phases of other formulas, which is within the functional's error, so it is taken as level with them, which narrows the chemical potentials' range or fixes them.", "At a charge of −1 the extra electrons spread widely from each of the search's usual starting structures that settled in PBEsol, whose conduction band lies too low. So four distorted starting structures were relaxed again at a k-point where that band lies 0.69 eV higher. The lowest structure that kept those electrons localised was relaxed in r²SCAN+rVV10 at the usual k-point, and kept them there too.", "F₂ is taken as no richer than at 1000 K and 1 bar, and all else is at 0 K. With the Fermi level less than 0.24 eV above the valence-band top its energy is below zero, so it would form until it had pushed the Fermi level back."]}, "run_times": {"this_property": ["Our DFT code, r²SCAN single point, 2 runs (12 atoms): 14 s (3×3×3 k-mesh) and 37 s (5×5×5 k-mesh) on 4 vCPUs (AMD EPYC).", "Our DFT code, r²SCAN single point with band energies (12 atoms, 3×3×3 k-mesh, bands at 78 k-points): 16 s on 16 vCPUs (AMD EPYC).", "Our DFT code, r²SCAN single point with band energies, 2 runs (12 atoms): 17 s (4×4×4 k-mesh, bands at 4 k-points) and 18 s (3×3×3 k-mesh, bands at 11 k-points) on 4 vCPUs (AMD EPYC).", "Our DFT code, HSE06 single point with band energies (12 atoms, 60 k-points, bands at 1 k-point): 3.4 min on 16 vCPUs (AMD EPYC).", "Our DFT code, r²SCAN DFPT Γ-point phonons, permittivity and Born charges with their ground state (12 atoms, 80 k-points, 6×6×6 k-mesh for the density and further k-points of its own for the field's response): 5.8 min on 16 vCPUs (AMD EPYC).", "pydefect, finite-size charge corrections, 9 runs: 2 to 3 s each on 4 vCPUs (AMD EPYC), summing to 23 s.", "Its runs, timed or not, include those on the perfect crystal, and any on an element, but not those behind its hull of competing phases."]}}